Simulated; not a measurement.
{"formula": "K2Mg5Sn3", "space_group": "I4/mmm", "property": "Seebeck coefficient against doping and temperature", "of": {"carriers": "electrons"}, "method": {"name": "Boltzmann equation at a constant relaxation time, on r²SCAN's bands with spin–orbit coupling", "program": "The DFT code and BoltzTraP2 26.3.1", "known_error": "In our tests on six undoped semimetals at 300 K, it had the wrong sign in four, and missed the measured coefficients by 9 to 177 μV/K. In later tests with the DFT code on ScAs and WSi₂, whose bands overlap by over 1 eV, it had the right signs, and missed their small coefficients by up to 7 μV/K. Our only test on a doped crystal whose bands overlap by over 0.1 eV in r²SCAN was Cu₃SbSe₄, which is really a semiconductor, and there it missed measured coefficients by up to 340 μV/K. Our checks add no k-points between the lines that a note describes, so a value can occasionally be off by several times what they show, above all where many bands cross near an edge, as in a supercell."}, "notes": ["Each mass is that of one parabolic band with as many electrons and the same conductivity or Seebeck coefficient. Those are of the electrons alone, and count the undoped crystal's own among them.", "While one sign of carrier conducts, the coefficient depends on how the relaxation time changes with energy, and not on its length. The second set of values has scattering in proportion to the density of states, which in doped crystals missed measurements by more, nearly always falling short, and sometimes had the wrong sign. Among undoped semimetals it had the measured sign in CoSi, NbP, NbAs, TaAs and ScAs, but on r²SCAN's bands not in Fe₂VAl.", "Doping only moves the Fermi level in the static crystal's bands, which is crude at 10²¹ per cm³. Phonon drag and polarons are left out, and whether the crystal can be so doped or so heated isn't calculated."], "caution": "Some of these results are doubtful; see the notes after them.", "values": {"net_doping_per_cm3": [1e+18, 1e+19, 1e+20, 1e+21], "seebeck_coefficient_microvolt_per_K": {"300 K": [0, -1, -13, -48], "600 K": [-29, -30, -39, -74], "900 K": [-46, -47, -54, -86]}, "seebeck_coefficient_with_scattering_by_density_of_states_microvolt_per_K": {"300 K": [-25, -26, -36, -64], "600 K": [-71, -72, -81, -84], "900 K": [-83, -83, -89, -89]}, "seebeck_coefficient_by_axis_microvolt_per_K": {"a": {"300 K": [-1, -3, -15, -49], "600 K": [-31, -32, -40, -74], "900 K": [-47, -47, -54, -84]}, "c": {"300 K": [67, 67, 65, 13], "600 K": [50, 50, 48, -116], "900 K": [-21, -23, -34, -187]}}, "conductivity_over_relaxation_time_1e18_per_ohm_m_s": {"300 K": [25, 25, 25, 55], "600 K": [34, 34, 34, 62], "900 K": [44, 44, 45, 71]}, "conductivity_over_relaxation_time_by_axis_1e18_per_ohm_m_s": {"a": {"300 K": [36, 36, 37, 82], "600 K": [49, 49, 51, 92], "900 K": [64, 64, 66, 100]}, "c": {"300 K": [1.8, 1.8, 1.6, 0.91], "600 K": [1.9, 1.9, 1.8, 1.6], "900 K": [2.3, 2.3, 2.3, 3.4]}}, "undoped_seebeck_coefficient_microvolt_per_K": {"300 K": 0, "600 K": -29, "900 K": -46}, "undoped_seebeck_coefficient_with_scattering_by_density_of_states_microvolt_per_K": {"300 K": -25, "600 K": -71, "900 K": -83}, "undoped_seebeck_coefficient_by_axis_microvolt_per_K": {"a": {"300 K": -1, "600 K": -31, "900 K": -46}, "c": {"300 K": 67, "600 K": 50, "900 K": -21}}, "undoped_conductivity_over_relaxation_time_1e18_per_ohm_m_s": {"300 K": 25, "600 K": 34, "900 K": 43}, "undoped_conductivity_over_relaxation_time_by_axis_1e18_per_ohm_m_s": {"a": {"300 K": 36, "600 K": 49, "900 K": 64}, "c": {"300 K": 1.8, "600 K": 1.9, "900 K": 2.3}}, "undoped_carriers_of_each_sign_per_cm3": {"300 K": 2e+20, "600 K": 3.4e+20, "900 K": 4.7e+20}, "fermi_level_above_the_conduction_band_bottom_eV": {"300 K": [0.1, 0.1, 0.11, 0.23], "600 K": [0.1, 0.1, 0.11, 0.24], "900 K": [0.11, 0.11, 0.12, 0.25]}, "conductivity_mass_in_electron_masses": {"300 K": [0.4, 0.4, 0.42, 0.52], "600 K": [0.47, 0.48, 0.48, 0.48], "900 K": [0.48, 0.48, 0.48, 0.46]}, "seebeck_mass_in_electron_masses": {"300 K": [1.4, 1.4, 1.5, 1.7], "600 K": [1.6, 1.6, 1.6, 1.5], "900 K": [1.5, 1.5, 1.5, 1.4]}, "highest_power_factor_over_relaxation_time_1e10_W_per_m_K2_s": {"300 K": 13, "600 K": 34, "900 K": 52}, "doping_at_that_power_factor_per_cm3": {"300 K": 9e+20, "600 K": 1e+21, "900 K": 1e+21}, "seebeck_coefficient_at_that_power_factor_microvolt_per_K": {"300 K": -53, "600 K": -74, "900 K": -86}, "overlap_of_these_bands_eV": 0.15}, "structure": {"cell": {"a": 4.965, "c": 23.402}, "sites": [["K", "4e", 0, 0, 0.3012], ["Mg", "2a", 0, 0, 0], ["Mg", "8g", 0, 0.5, 0.0798], ["Sn", "2b", 0, 0, 0.5], ["Sn", "4e", 0, 0, 0.1411]], "relaxed_in": "r²SCAN", "starting_structure": "a calculated one from the Materials Project"}, "ground_state": {"method": "r²SCAN", "program": "dft", "energy_above_hull_meV_per_atom": 0, "magnetic_order": "none"}, "notes_on_the_results": {"notes": ["The undoped crystal's own electrons and holes change the coefficient by 10 μV/K or more up to 10²⁰ per cm³ at 300 K, up to 10²¹ at 600 K and up to 10²¹ at 900 K, and the second set's often at heavier doping and lower temperature too. Those values hang on the overlap, and on giving electrons and holes the same relaxation time. r²SCAN can close a real gap. HSE06 gives these bands no gap.", "The bands have an overlap of 0.15 eV, against an overlap of 0.14 eV without spin–orbit coupling. A narrow gap or an overlap can change much with the method, and these results with it.", "Within 0.3 eV of their bottom, the conduction bands have minima at the zone-boundary point k = (0, 0, 1) (one valley), at a point near k = (0.24, 0, 0.07) (4 valleys, 0.06 eV higher) and at a point near k = (0.06, 0.04, 0.51) (4 valleys, 0.18 eV higher). Here k is in the reciprocal axes of the conventional cell. Valleys with a barrier of under 15 meV between them count as one. Where two bands cross, the interpolation can make the crossing look like a valley.", "The sums count the calculated bands' states within 1.2 eV of the band edges, with BoltzTraP2's limit on the Fermi function's argument (fd._FD_XMAX) set to 60. For the second set, our script finds the mean squared velocity at each energy in bins of 0.005 meV, on up to eight randomly shifted k-meshes.", "BoltzTraP2 interpolated the bands from 1,205 k-points that symmetry leaves distinct, and misses further points near the edges by about 1 meV. The crystal's lattice planes lie up to 11.7 Å apart, so each k-point near a band edge was put on a line of 16 across the zone, at right angles to those planes. As a check, the sums were repeated with lines of half as many, and with a Fourier series that is smoother from one line to the next, and on a coarser mesh of the interpolated bands, each time with other random shifts. That changes the given tables of Seebeck coefficients and conductivities by 4% or less, with a coefficient's size taken as at least 86 μV/K and at most 500.", "If the real crystal has a gap, even HSE06 may leave it too narrow or closed, since the structure was relaxed without one, which can move the bonds that set it.", "The undoped values hang on the overlap, and the coefficient above all on the assumption that electrons and holes have the same relaxation time.", "The values without an axis are for grains of all orientations side by side. It can conduct under 5% as well along c as it does at best, so the coefficient there is of little use, and a few carriers of the other sign can set it.", "The highest power factor is sought among the dopings of 10¹⁷ to 10²¹ per cm³ that give the coefficient the carriers' own sign, and leave the Fermi level within 0.5 eV of the overlap. At 600 and 900 K it is still rising at one of those limits. At 300, 600 and 900 K its coefficient is under 100 μV/K in size, so the carriers' own conduction of heat would leave a poor thermoelectric."]}, "run_times": {"this_property": ["r²SCAN+SOC single point with band energies, 4 runs (10 atoms, 243 k-points): from 15 s (bands at 21 k-points) to 60 s (bands at 248 k-points) on 16 vCPUs (AMD EPYC), summing to 2.5 min.", "r²SCAN+SOC single point with band energies, 3 runs (10 atoms, 243 k-points): from 48 s (bands at 208 k-points) to 2.0 min (bands at 207 k-points) on 16 vCPUs (Intel Xeon), summing to 3.9 min.", "BoltzTraP2, band interpolation and Boltzmann transport, 4 runs (10 atoms, 7 bands): from 19 s to 46 s (both of those: 1,205 irreducible k-points) on 4 vCPUs (AMD EPYC), summing to 1.9 min.", "BoltzTraP2, band interpolation and search for valleys (10 atoms, 7 bands, 588 irreducible k-points): 11 s on 4 vCPUs (AMD EPYC).", "Together these used 1.8 vCPU-hours."]}}